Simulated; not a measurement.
{"formula": "Ba2YPtO6", "space_group": "Fm-3m", "property": "magnetic ordering temperature, exchange couplings and magnons", "method": {"name": "r²SCAN linear response, with a classical Monte Carlo", "program": "The DFT code and UppASD 6.0.2"}, "notes": ["These values belong to the calculated collinear order, which may well not be the real one, and another order would have others.", "The spins are turned slightly, with all the electrons free to relax, and the energy is mapped on E = −Σ J e·e over pairs of unit vectors, so a positive J favours parallel spins.", "The Curie–Weiss temperature is much rougher than an ordering temperature, and can have the wrong sign where couplings compete.", "A coupling's neighbours are the number of such pairs that an atom of its first site has, on average.", "The values leave out spin–orbit coupling.", "The remaining notes are on the crystal's structure and ground state.", "Without a U, r²SCAN can turn an insulating oxide or halide with moments into a metal.", "The magnetic orders were compared without spin–orbit coupling, which is strong on Pt, and can change which is lowest.", "r²SCAN can give a metal moments that are too large, or that the real one lacks, and can choose the wrong order."], "caution": "Some of these results are doubtful; see the notes after them.", "structure": {"cell": {"a": 8.365}, "sites": [["Ba", "8c", 0.25, 0.25, 0.25], ["Y", "4a", 0, 0, 0], ["Pt", "4b", 0.5, 0.5, 0.5], ["O", "24e", 0.2635, 0, 0]], "relaxed_in": "r²SCAN", "starting_structure": "a calculated one from the Alexandria database"}, "values": {"curie_temperature_K": 162, "mean_field_temperature_K": 218, "curie_weiss_temperature_K": 218, "model_keeps_the_order": true, "magnon_bandwidth_meV": 158, "spin_wave_stiffness_meV_Å2": 463, "exchange_stiffness_pJ_per_m": 1.3, "mean_spins_with_what_they_induce_μB": {"Pt": 1.0}, "chief_couplings": [{"pair": "Pt–Pt", "distance_Å": 5.91, "neighbours": 12, "J_meV": 5.27}, {"pair": "Pt–Pt", "distance_Å": 10.24, "neighbours": 24, "J_meV": -0.28}, {"pair": "Pt–Pt", "distance_Å": 13.23, "neighbours": 24, "J_meV": -0.1}]}, "ground_state": {"method": "r²SCAN", "program": "dft", "energy_above_hull_meV_per_atom": 0, "magnetic_order": "ferromagnetic"}, "notes_on_the_results": {"notes": ["An oxide or a halide without a gap is often a false metal, whose couplings can be far from the real crystal's.", "In this calculation it is a metal.", "All of one atom's couplings add up to: Pt +56.3 meV. The model fades them out between 12 and 24 Å, and each sum is of the faded ones, though the chief couplings are given whole.", "In the model this order is stable against every small turn, so no spiral, canting or other order lies lower.", "Moments this small change their size as they turn, which the model leaves out, so the temperatures may be wrong by a factor of two or more.", "The magnons are from linear spin-wave theory without anisotropy. The higher magnons would be broadened by the electrons' spin flips. The model holds these small moments at a fixed size, so its magnons may be far off.", "The response is on a k-mesh of 729 points, with a smearing of 0.1 eV.", "A metal's distant couplings converge slowly. In our test on 142 metals of up to 16 atoms, by the force theorem, a k-mesh 1.5 times as fine, with the couplings faded out by 36 Å, changed the mean-field temperature by a median 1%. It changed those stiffnesses and magnon speeds that we would give as values by a median 3%, and one in ten by over 14%, and it reversed the order's stability against small turns in 9 of the metals.", "The remaining notes are on the crystal's structure and ground state.", "The Pt ions lie on a symmetry axis and, by a rough count from the net moment, may have their d level partly filled. Uniform strains that split it led to no clearly lower state, but no run started from a Jahn–Teller distortion that alternates from ion to ion. So r²SCAN could have missed a gap that needs such a distortion, or an order of the orbitals or charges.", "Spin–orbit coupling takes the ground state's largest spin moment from 0.34 to 0.14 μB."]}, "run_times": {"this_property": ["r²SCAN single point with exchange couplings (10 atoms, 9×9×9 k-mesh, spin-polarised): 9.0 min on 4 vCPUs (Intel Xeon).", "UppASD, classical Heisenberg Monte Carlo temperature scan with the model's ground state and spin waves (1 spin and 190 couplings per cell, supercells of some thousands of spins): 3.5 min on 2 vCPUs (AMD EPYC).", "Together these used 43 vCPU-minutes."]}}